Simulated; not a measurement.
{"formula": "InGaN2", "space_group": "Pmc2_1", "property": "point defect", "of": {"defect": "Ga on In's site"}, "method": {"name": "HSE06 supercell at one k-point, with the atoms held where r²SCAN left them after a search in PBEsol, and corrected for its size", "program": "VASP 6.6.1, with our DFT code for the band gap and the permittivities, and pydefect 0.10.1 for the correction", "known_error": "This sort of defect wasn't checked systematically, but donors' levels deeper than 0.1 eV were 0.3 eV from measured ones on average, and anion vacancies' 0.5 eV."}, "notes": ["Charges from +2 to −2 were calculated, in a supercell of 64 atoms whose images lie 10.4 Å apart. There, at one mean-value k-point, away from Γ, VASP relaxed 14 defect structures with PBEsol, and then, with r²SCAN, the best at each charge that the defect held. A relaxation stops, often at its first step in the second functional, once it is predicted to gain under 4 meV more in the first or 8 meV in the second, and that gain is counted. One that runs out of steps may have up to 50 meV left. The size correction (after Kumagai and Oba) uses a static permittivity of 11.2 to 12.4 by axis.", "VASP then ran HSE06 on one of the defect's structures and on the perfect cell, with the atoms held. Those are the states that were stable in r²SCAN or might become so, and the hybrid hasn't tested any other charge. The valence-band top is the perfect cell's highest level, moved by r²SCAN's step from its k-point to the true top, and the gap of 1.6 eV is HSE06's by our DFT code.", "An electron that might trap itself beside it wasn't sought. Only the nearest neighbours are listed, so longer bonds may be left out."], "values": {"host_band_gap_eV": 1.59, "stable_charges": [0], "transition_levels": []}, "structure": {"cell": {"a": 3.344, "b": 5.855, "c": 5.452}, "sites": [["In", "2a", 0, 0.1736, 0], ["Ga", "2b", 0.5, 0.3394, 0.499], ["N", "2a", 0, 0.1838, 0.6014], ["N", "2b", 0.5, 0.3573, 0.1423]], "relaxed_in": "r²SCAN", "starting_structure": "an ordered model of a disordered alloy, made by putting other elements into a structure from the Materials Project or the Crystallography Open Database and relaxing it with the learned potential PET-OMat"}, "ground_state": {"method": "r²SCAN", "program": "our DFT code", "energy_above_hull_meV_per_atom": 33, "magnetic_order": "none"}, "notes_on_the_results": {"notes": ["The defect is neutral at every Fermi level, with no level found in the gap. No positive state was found to be stable in the gap. No negative state was found to be stable in the gap.", "Counting from the valence-band top, the study from r²SCAN's energies, in the same gap, has no level in the gap.", "At a charge of 0, it has 4 N at 1.96 to 2.00 Å, where In had 4 N at 2.13 to 2.17 Å.", "The remaining notes are on the crystal's structure and ground state.", "At its size, the gap in r²SCAN is typically 20 to 40% too narrow, by our tests, and can be under half the real one."]}, "run_times": {"this_property": ["Our DFT code, r²SCAN single point (8 atoms, 90 k-points): 5 s on 4 vCPUs (AMD EPYC).", "Our DFT code, HSE06 single point (8 atoms, 160 k-points): 19 s on 16 vCPUs (AMD EPYC).", "Our DFT code, r²SCAN single point with band energies (8 atoms, 250 k-points, bands at 4 k-points): 8 s on 4 vCPUs (AMD EPYC).", "Our DFT code, r²SCAN DFPT Γ-point phonons, permittivity and Born charges with their ground state (8 atoms, 224 k-points, further k-points of its own for the field's response): 33 s on 16 vCPUs (AMD EPYC).", "pydefect, finite-size charge corrections, 14 runs: 2 to 4 s each on 4 vCPUs, summing to 42 s.", "Its runs, timed or not, include those on the perfect crystal, and the semilocal search for the defect's structures."]}}